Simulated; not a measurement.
{"formula": "SnS", "space_group": "Pnma", "property": "relaxed structure and ground state", "method": {"name": "PBEsol", "program": "VASP 6.6.1", "in_general": "The crystal is relaxed with density functional theory in VASP, a plane-wave PAW code, using PBEsol, a GGA functional, with spin. DFT starts from a learned potential's guess (PET-MAD or PET-OMat) where that lies near the starting structure, and from the starting structure too where the guess goes far. A few collinear magnetic orders are tried wherever a moment survives, and the relaxation keeps the starting symmetry unless such an order lowers it. All this is at 0 K, for perfectly ordered crystals, without zero-point energy, spin–orbit coupling, a Hubbard U or long-range dispersion forces. VASP gives the energies, forces and stresses, and our own optimiser moves the atoms and the cell, with the stress corrected for the finite cutoff."}, "structure": {"cell": {"a": 11.074, "b": 3.98, "c": 4.25}, "sites": [["Sn", "4c", 0.118, 0.25, 0.1131], ["S", "4c", 0.3533, 0.25, 0.025]], "relaxed_in": "PBEsol", "starting_structure": "a measured one from the Crystallography Open Database", "before_relaxation": {"space_group": "Pnma", "cell": {"a": 11.2, "b": 3.987, "c": 4.334}, "sites": [["Sn", "4c", 0.1194, 0.25, 0.1198], ["S", "4c", 0.3508, 0.25, 0.0207]]}}, "values": {"volume_Å3_per_atom": 23.41, "density_g_per_cm3": 5.35, "formation_energy_eV_per_atom": -0.481, "band_gap_eV": 0.57, "least_direct_gap_eV": 0.66, "magnetic_order": "none"}, "measured": ["Measured at an unlisted temperature: a = 11.200 Å, b = 3.987 Å and c = 4.334 Å (Zeitschrift für Kristallographie 148, 295, 1978; COD 8104281). The relaxed volume is 3.2% smaller. In the measured cell, the relaxed fractional coordinates put every atom within 0.04 Å of its measured place."], "notes_on_the_results": {"notes": ["Relaxed SnS: space group Pnma, 8 atoms in the primitive cell, 23.41 Å³ per atom, 5.35 g/cm³", "Neighbours: Sn has 6 S (3 at 2.63 to 2.67 and 3 at 3.21 to 3.31 Å) [SnS₃ trigonal pyramid]. S has 6 Sn (3 at 2.63 to 2.67 and 3 at 3.21 to 3.31 Å). The shortest Sn–Sn distance is 3.42 Å.", "The strongest bonds, judged by their lengths, form layers, and the shortest contact between those is Sn–S at 3.31 Å.", "Formation energy: −0.481 eV per atom, from white Sn (space group I4_1/amd; PBEsol puts this form 30 meV per atom lower than grey Sn) and orthorhombic S₈ (space group Fddd).", "Magnetism: no moments survive from a start with parallel spins.", "Band gap (PBEsol): 0.57 eV, indirect, from a point near k = (0, 0, 0.43) to a point near k = (0, 0.31, 0). The least direct gap is 0.66 eV, at a point near k = (0, 0.31, 0). Here k is in the reciprocal axes of the conventional cell."]}, "run_times": {"this_calculation": ["VASP, PBEsol single point (8 atoms, 24 k-points, spin-polarised, light settings): 34 s on 16 vCPUs (AMD EPYC).", "The learned potential PET-OMat, finite-difference Hessian to precondition DFT's relaxation, 3 runs (8 atoms): 9 to 10 s each on 4 vCPUs, summing to 29 s.", "VASP, PBEsol relaxation, 3 runs (8 atoms): from 78 s (100 k-points, 3 steps) to 3.3 min (24 k-points, 7 steps) on 16 vCPUs (AMD EPYC), summing to 6.0 min.", "VASP, PBEsol single point with band energies (8 atoms, 100 k-points, bands at 214 k-points): 2.6 min on 16 vCPUs (AMD EPYC).", "Together these used 2.5 vCPU-hours."]}}